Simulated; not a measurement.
{"formula": "YIr12B6", "space_group": "R-3m", "property": "relaxed structure and formation energy", "method": {"name": "r²SCAN", "program": "our DFT code", "known_error": "On alloys and other crystals with few anions or none in our tests, it missed measured formation enthalpies by 0.05 eV per atom and volumes by 1.5% on average. Its competing phases and elements may have used any of our builds. Put on one zero, their energies agreed within 0.13 meV per atom in nine of ten, but about one magnetic run in fifty ended in another state."}, "notes": ["A learned potential took the relaxation's first steps, and DFT finished it. No distortion of lower symmetry was looked for, except any that an order of spins or orbitals brings, so the crystal may be unstable against one.", "The values with spin–orbit coupling rest on a further run, with no atom moved. All the others leave it out. In our tests on six compounds, our DFT code and VASP differed by 0.01 eV per atom on average in the coupling's effect on the formation energy.", "The hull is built from a list of measured and predicted phases of these elements, in the same method. Most of those were relaxed by a learned potential and then loosely by DFT, which in a few left the potential's cell as it was.", "In our tests the cohesive energies of 22 transition metals missed by 0.4 eV per atom on average, and a compound carries its elements' errors in proportion.", "The states at the Fermi level are averaged over about 0.1 eV.", "A label such as Ir1 counts that element's sites, in the structure's order.", "The formation energy is relative to hcp Y (ferromagnetic in r²SCAN, unlike the real metal; the moments lower that metal by about 40 meV per Y atom), fcc Ir and α-rhombohedral B.", "Our list of phases has no other structure of this formula, so none was compared."], "structure": {"cell": {"a": 10.251, "c": 8.07}, "sites": [["Y", "3a", 0, 0, 0], ["Ir", "18g", 0.3644, 0, 0.5], ["Ir", "18h", 0.0868, 0.9132, 0.358], ["B", "18h", 0.1452, 0.8548, 0.6254]], "relaxed_in": "r²SCAN", "before_relaxation": {"source": "a calculated one from the Alexandria database", "space_group": "R-3m", "cell": {"a": 10.326, "c": 8.126}, "sites": [["Y", "3a", 0, 0, 0], ["Ir", "18g", 0.3648, 0, 0.5], ["Ir", "18h", 0.0868, 0.9132, 0.358], ["B", "18h", 0.1455, 0.8545, 0.6239]]}}, "values": {"formation_energy_eV_per_atom": -0.293, "energy_above_hull_meV_per_atom": 97, "cohesive_energy_eV_per_atom": 6.96, "band_gap_eV": 0.0, "states_at_fermi_level_per_eV_per_atom": 0.69, "unenhanced_sommerfeld_coefficient_mJ_per_K2_per_mol_of_atoms": 1.63, "density_g_per_cm3": 16.69, "volume_Å3_per_atom": 12.88, "magnetic_order": "none", "formation_energy_with_spin_orbit_eV_per_atom": -0.276, "band_gap_with_spin_orbit_eV": 0.0, "states_at_fermi_level_with_spin_orbit_per_eV_per_atom": 0.66, "dimensions_of_bonding": 3, "is_polar": false, "nearest_neighbours_Å": {"Ir–B": 2.21, "Y–Ir": 3.27}, "neighbours": {"Y": "18 Ir (6 at 3.27 and 12 at 3.54 Å) and 6 B at 3.36 Å [6 more B at 3.97 Å]", "Ir1": "4 B (2 at 2.21 and 2 at 2.22 Å), 7 Ir at 2.68 to 2.78 Å and 2 Y at 3.54 Å", "Ir2": "3 B (2 at 2.25 and 1 at 2.39 Å), 9 Ir at 2.67 to 2.86 Å and 1 Y at 3.27 Å [1 more B at 3.13 Å]", "B": "7 Ir at 2.21 to 2.39 Å and 1 Y at 3.36 Å [BIr₇Y square antiprism]"}, "lowest_mixture_of_other_formulas": [{"formula": "Ir2B", "space_group": "P2_1/m", "share_of_atoms": 0.474, "formation_energy_eV_per_atom": -0.202, "structure_is_from": "our own calculations"}, {"formula": "Y2Ir9B6", "space_group": "P6/mmm", "share_of_atoms": 0.447, "formation_energy_eV_per_atom": -0.657, "structure_is_from": "OQMD"}, {"formula": "Ir", "share_of_atoms": 0.079}], "energy_above_that_mixture_meV_per_atom": 97}, "notes_on_the_results": {"notes": ["The relaxed crystal is itself among the listed phases, one built by analogy with a form of YCo₁₂B₆.", "No lower state came from starting with parallel or opposed spins."]}, "run_times": {"relaxation_and_ground_state": ["The learned potential PET-MAD, first guess at the structure, which DFT may not use (19 atoms): 15 s on 4 vCPUs (AMD EPYC).", "Our DFT code, r²SCAN single point, 3 runs (19 atoms): from 11 s (175 k-points, light settings) to 23 s (54 k-points, spin-polarised) on 4 vCPUs (Intel Xeon), summing to 48 s.", "Our DFT code, r²SCAN single point, 9 runs: from 10 s to 44 s (both of those: 19 atoms, 175 k-points, spin-polarised, light settings) on 16 vCPUs (Intel Xeon), summing to 3.5 min.", "Our DFT code, r²SCAN relaxation (19 atoms, 176 k-points, 7 steps): 11 s on 16 vCPUs (Intel Xeon).", "Our DFT code, r²SCAN single point with band energies (19 atoms, 6×6×6 k-mesh, bands at 116 k-points): 20 s on 16 vCPUs (Intel Xeon).", "Our DFT code, r²SCAN single point with density of states (19 atoms, 100 k-points, 800-point k-mesh for the density of states): 21 s on 16 vCPUs (Intel Xeon).", "Our DFT code, r²SCAN+SOC single point with density of states (19 atoms, 100 k-points, 800-point k-mesh for the density of states): 55 s on 16 vCPUs (Intel Xeon).", "Together these used 89 vCPU-minutes."]}}